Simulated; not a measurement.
{"formula": "MnTiO3", "space_group": "R-3", "property": "the phonon spectrum, its stability, and the vibrational entropy and zero-point energy", "method": {"name": "harmonic phonons, starting from the crystal as relaxed in r²SCAN+U (U = 1.7 eV on Mn and 1.4 eV on Ti)", "program": "dft", "settings": {"functional": "r2SCAN+U"}, "run_in": "r²SCAN+U", "as_run": ["Harmonic phonons with r²SCAN+U, by frozen waves at 4 distinct wavevectors, interpolated by phonopy from a superlattice that is at least 10 Å across. The LO–TO splitting is from Born charges and ε∞ found by perturbation theory with PBEsol+U, on the crystal as relaxed in that."], "by_quantity": ["standard entropy: r²SCAN+U, harmonic, at 298 K", "heat capacity: r²SCAN+U, harmonic, at constant volume, at 298 K", "highest phonon at Γ without LO–TO splitting: r²SCAN+U, harmonic"], "in_general": "Force constants come from frozen waves, after relaxing the crystal again if the functional is another, and the LO–TO splitting from Born charges. Anharmonicity is left out, so a structure that heat keeps stable can have imaginary modes. Soft modes depend strongly on the cell, and therefore on the functional. Nine in ten simple crystals' entropies lie within 6% of measured ones (76 tests; CRC Handbook; Robie and Hemingway, 1995). The DFT code gives the forces and Born charges. Our own scripts find the force constants and frequencies at the calculated wavevectors. phonopy interpolates between them, and the scripts sum over its modes."}, "notes": ["Dispersion: every mode's frequency in cm⁻¹ along three lines from Γ, in the reciprocal axes of the conventional cell, up to the wave that doubles the primitive cell. A point with * is interpolated. At ζ = 0 the modes have the field of a long wave along that line."], "structure": {"cell": {"a": 5.143, "c": 14.29}, "sites": [["Mn", "6c", 0, 0, 0.1408], ["Ti", "6c", 0, 0, 0.3525], ["O", "18f", 0.015, 0.3775, 0.9227]], "relaxed_in": "r²SCAN+U (U = 1.7 eV on Mn and 1.4 eV on Ti)", "starting_structure": "a measured one from the Crystallography Open Database"}, "values": {"has_no_imaginary_phonon_by_r²SCAN+U": true, "lowest_optical_phonon_at_Γ_(negative_if_imaginary)_by_r²SCAN+U_in_cm⁻¹": 164, "highest_phonon_at_Γ_without_the_LO_shift_by_r²SCAN+U_in_cm⁻¹": 676, "lowest_phonon_among_the_waves_that_double_the_cell_(negative_if_imaginary)_by_r²SCAN+U_in_cm⁻¹": 105, "most_imaginary_phonon_(negative_or_0_if_there_is_none)_by_r²SCAN+U_in_cm⁻¹": 0, "top_of_the_phonon_spectrum_by_r²SCAN+U_in_cm⁻¹": 734, "mean_phonon_frequency_by_r²SCAN+U_in_cm⁻¹": 359, "ratio_of_the_lowest_phonon_gap's_upper_edge_to_its_lower_(1_if_there_is_no_gap)_by_r²SCAN+U": 1, "zero-point_energy_by_r²SCAN+U_in_meV_per_atom": 66.7, "vibrational_entropy_at_298_K_by_r²SCAN+U_in_J/(K·mol_of_atoms)": 18.0, "harmonic_heat_capacity_at_298_K_by_r²SCAN+U_in_J/(K·mol_of_atoms)": 19.1}, "notes_on_the_results": {"notes": ["Harmonic phonons with r²SCAN+U, by frozen waves at 4 distinct wavevectors, interpolated by phonopy from a superlattice that is at least 10 Å across. The LO–TO splitting is from Born charges and ε∞ found by perturbation theory with PBEsol+U, on the crystal as relaxed in that.", "Stability: no mode is imaginary at the wavevectors that were calculated, and the interpolation finds none between them, though it can miss a weak instability to a uniform strain.", "At Γ the optical modes are at 164, 198 (×2), 210 (×2), 220, 238, 263 (×2), 289 (×2), 333 (×2), 357, 371, 408 (×2), 467 (×2), 471, 486, 509 (×2), 595 (×2), 675 and 676 cm⁻¹. That is without the field of a longitudinal wave, with which the highest is 729 cm⁻¹. The whole spectrum's top is 734 cm⁻¹.", "On the zone's boundary, where a wave doubles the cell, the lowest mode at each point is 105 cm⁻¹ at q = (0, 0, 3/2), 112 cm⁻¹ at q = (1/2, 0, 1/2) and 112 cm⁻¹ at q = (0, 1/2, 1). The softest has 48% of its kinetic energy on Ti, 33% on O and 18% on Mn, and moves the atoms mostly perpendicular to c. Ti moves furthest. Here q is in the reciprocal axes of the conventional cell.", "The spectrum has no gap wider than 6 cm⁻¹.", "The mean frequency is 359 cm⁻¹. By element it is 188 for Mn, 321 for Ti and 428 for O. At 298 K the root-mean-square displacement along one axis, averaged over all directions, is 0.078 Å for Mn, 0.065 Å for Ti and 0.077 Å for O.", "The zero-point energy is 66.7 meV per atom, and the vibrational free energy, with it, is 43 meV per atom at 298 K, −39 at 600 K and −203 at 1000 K. At 298 K the entropy is 18.0 and the heat capacity at constant volume 19.1 J/(K·mol of atoms), which is 77% of 3R. These leave out anharmonicity, thermal expansion and the spins' part.", "Along (ζ, 0, 0), ζ = 0: 0 (×3), 164, 198 (×2), 210, 217, 220, 238, 263 (×2), 289, 333 (×2), 347, 357, 371, 408, 458, 467 (×2), 471, 486, 509, 595 (×2), 675, 676, 729; ζ = 3/4*: 89, 121, 137, 150, 165, 190, 194, 208, 234, 247, 270, 273, 293, 325, 326, 335, 363, 368, 397, 412, 445, 458, 488, 531, 542, 556, 603, 630, 675, 728; ζ = 3/2: 112, 134, 137, 141, 161, 176, 187, 211, 223, 258, 272, 280, 299, 317, 318, 338, 365, 366, 403, 403, 441, 448, 492, 505, 571, 588, 594, 643, 693, 702.", "Along (ζ, ζ, 0), ζ = 0: as above; ζ = 1/3*: 115, 132, 135, 150, 153, 168, 188, 210, 223, 261, 290, 298, 307, 312, 328, 340, 352, 353, 388, 414, 439, 460, 463, 481, 556, 582, 624, 656, 698, 705; ζ = 1/2: 112, 134, 137, 141, 161, 176, 187, 211, 223, 258, 272, 280, 299, 317, 318, 338, 365, 366, 403, 403, 441, 448, 492, 505, 571, 588, 594, 643, 693, 702.", "Along (0, 0, ζ), ζ = 0: 0 (×3), 164, 198 (×2), 210 (×2), 238, 263 (×2), 289 (×2), 302, 333 (×2), 357, 371, 408 (×2), 467 (×2), 471, 509 (×2), 590, 595 (×2), 675, 726; ζ = 3/4*: 63 (×2), 124, 163, 166 (×2), 219 (×2), 227, 267 (×2), 280, 300 (×2), 340 (×2), 357, 366, 393 (×2), 471 (×2), 475, 522 (×2), 586 (×2), 597, 673, 730; ζ = 3/2: 105 (×2), 133 (×2), 152, 206, 219, 220 (×2), 240, 273 (×2), 306 (×2), 346, 353 (×2), 369, 375 (×2), 473 (×2), 480, 542 (×2), 569 (×2), 604, 671, 734."]}, "run_times": {"this_calculation": ["r²SCAN+U single point (10 atoms, 200 k-points, spin-polarised): 42 s on 4 vCPUs (AMD EPYC).", "r²SCAN+U single point, 47 runs (spin-polarised): from 16 s (10 atoms, 200 k-points) to 77 s (20 atoms, 100 k-points) on 16 vCPUs, summing to 32 min.", "PBEsol+U single point, 2 runs (10 atoms, spin-polarised): 16 s (98 k-points) and 19 s (432 k-points) on 4 vCPUs.", "PBEsol+U relaxation (10 atoms, 98 k-points, spin-polarised, 6 steps): 22 s on 4 vCPUs (AMD EPYC).", "PBEsol+U single point with band energies (10 atoms, 432 k-points, bands at 92 k-points, spin-polarised): 9 s on 16 vCPUs (AMD EPYC).", "PBEsol+U single point with band energies, 2 runs (10 atoms, 432 k-points, spin-polarised): 20 s (bands at 37 k-points) and 25 s (bands at 52 k-points) on 4 vCPUs (AMD EPYC).", "PBEsol+U DFPT permittivity and Born charges with their ground state (10 atoms, 162 k-points, spin-polarised): 52 s on 16 vCPUs (AMD EPYC).", "phonopy, phonon spectrum and thermal properties from given force constants (10 atoms): 5 s on 4 vCPUs (AMD EPYC).", "phonopy, phonon dispersion from given force constants (10 atoms): 1 s on 4 vCPUs (AMD EPYC).", "Together these used 8.9 vCPU-hours."]}}